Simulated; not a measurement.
{"formula": "Rb2CeO3", "space_group": "C2/m", "property": "lattice thermal conductivity", "of": {"temperature_K": 300}, "method": {"name": "the phonons' Boltzmann equation with three-phonon, four-phonon and isotope scattering, and wave-like tunnelling between branches, on forces from r²SCAN", "program": "The DFT code, phono3py 4.13 and FourPhonon 1.3, with our own scripts for the force constants", "known_error": "In our test of r²SCAN near 300 K on 7 crystals with such strongly damped phonons, it was typically a factor of 1.4 from the measured value, and mostly too low."}, "notes": ["The crystal is taken as perfectly ordered, and any mixing of its elements on one kind of site, as in a solid solution, would usually lower the conductivity, and greatly if their masses differ widely.", "The conductivity is a mean over directions, for the perfect lattice as it is at 0 K, whether or not that survives to this temperature.", "The force constants were fitted to the forces in 118 randomly displaced supercells, with Born charges found by perturbation theory with r²SCAN.", "The strongest bonds set the cubic forces' share, which says little of a loosely held atom.", "The carriers' medians are weighted by the heat that each mode carries, and that of the free path needn't be the product of the other two. These medians follow whichever modes still carry the heat, so more scattering can raise them.", "Branches are counted from the lowest at each wavevector.", "The phonons' mesh has 810 wavevectors, and a listed mode's share of the heat is that of all its equivalent wavevectors together. The modes nearest Γ also stand for the longer waves that the mesh misses, so their shares, and those of the lowest frequencies, depend on the mesh. The four-phonon rates are sampled at random, so the lifetime and share of a mode that is scattered mostly that way can be far off.", "Tunnelling between branches is in the conductivity, and is left out of the shares of the heat and of the medians.", "An element's sites are numbered in the order in which the structure lists them.", "Wavevectors q are in the reciprocal axes of the conventional cell.", "The remaining notes are on the crystal's structure and ground state.", "The gap in r²SCAN is typically 20 to 30% too narrow, by our tests."], "caution": "Some of these results are doubtful; see the notes after them.", "values": {"conductivity_W_per_m_K": 1.3, "conductivity_by_axis_W_per_m_K": {"a": 1.7, "b": 1.3, "c": 0.96}, "principal_conductivities_W_per_m_K": [0.9, 1.3, 1.7], "isotopically_pure_conductivity_W_per_m_K": 1.3, "conductivity_in_100_nm_grains_W_per_m_K": 1.2, "conductivity_by_axis_within_one_100_nm_grain_W_per_m_K": {"a": 1.5, "b": 1.2, "c": 0.86}, "frequency_below_which_heat_is_carried_in_100_nm_grains_cm-1": {"50%": 80, "90%": 288}, "percent_of_heat_by_the_lowest_three_branches_in_100_nm_grains": 29, "lattice_thermal_diffusivity_mm2_per_s": 0.66, "isochoric_heat_capacity_MJ_per_m3_K": 1.94, "heat_carriers": {"median_free_path_nm": 3.0, "median_speed_km_per_s": 1.8, "median_lifetime_ps": 2.1, "percent_of_heat_capacity_that_carries_half_the_heat": 5.0}, "frequency_below_which_heat_is_carried_cm-1": {"50%": 72, "90%": 277}, "percent_of_heat_by_frequency_cm-1": {"0 to 50": 35, "50 to 100": 29, "100 to 150": 16, "150 to 200": 6, "200 to 250": 2, "250 to 300": 4, "300 to 350": 5, "over 350": 4}, "percent_of_heat_by_branch": {"1": 11, "2": 15, "3": 7, "4": 8, "5": 4, "6": 4, "7 to 36": 50}, "modes_that_carry_the_most_heat": [{"branch": 2, "at": "q = (1/9, 0, −1/9)", "equivalent_wavevectors": 2, "frequency_cm-1": 18, "speed_km_per_s": 2.8, "lifetime_ps": 36, "percent_of_heat": 2.5}, {"branch": 1, "at": "q = (1/9, 0, −1/9)", "equivalent_wavevectors": 2, "frequency_cm-1": 16, "speed_km_per_s": 2.4, "lifetime_ps": 42, "percent_of_heat": 2.1}, {"branch": 2, "at": "q = (1/9, 0, 0)", "equivalent_wavevectors": 2, "frequency_cm-1": 16, "speed_km_per_s": 2.5, "lifetime_ps": 30, "percent_of_heat": 1.7}, {"branch": 1, "at": "q = (1/9, 0, 0)", "equivalent_wavevectors": 2, "frequency_cm-1": 14, "speed_km_per_s": 2.6, "lifetime_ps": 19, "percent_of_heat": 1.1}, {"branch": 2, "at": "q = (0, 1/5, 0)", "equivalent_wavevectors": 2, "frequency_cm-1": 15, "speed_km_per_s": 2.3, "lifetime_ps": 21, "percent_of_heat": 1.0}, {"branch": 3, "at": "q = (1/9, 0, 0)", "equivalent_wavevectors": 2, "frequency_cm-1": 27, "speed_km_per_s": 3.5, "lifetime_ps": 8.6, "percent_of_heat": 0.9}, {"branch": 1, "at": "q = (1/9, 1/5, −1/9)", "equivalent_wavevectors": 4, "frequency_cm-1": 21, "speed_km_per_s": 2.2, "lifetime_ps": 12, "percent_of_heat": 0.9}, {"branch": 2, "at": "q = (1/9, 1/5, 0)", "equivalent_wavevectors": 4, "frequency_cm-1": 21, "speed_km_per_s": 2.2, "lifetime_ps": 11, "percent_of_heat": 0.8}], "heat_capacity_weighted_anharmonic_linewidth_percent_of_frequency": 5.7, "cubic_forces_at_classical_thermal_displacements_percent_of_harmonic": 18, "four_phonon_percent_of_heat_carrying_phonons_scattering": 20, "tunnelling_percent_of_conductivity": 26}, "structure": {"cell": {"a": 6.376, "b": 10.998, "c": 6.913, "beta": 108.3}, "sites": [["Rb", "2a", 0, 0, 0], ["Rb", "2d", 0, 0.5, 0.5], ["Rb", "4g", 0, 0.3446, 0], ["Ce", "4h", 0, 0.1671, 0.5], ["O", "4i", 0.1664, 0, 0.6838], ["O", "8j", 0.2354, 0.1993, 0.3127]], "relaxed_in": "r²SCAN", "starting_structure": "a calculated one from the Materials Project"}, "ground_state": {"method": "r²SCAN", "program": "dft", "energy_above_hull_meV_per_atom": 0, "magnetic_order": "none"}, "notes_on_the_results": {"notes": ["The direction of the lowest principal value lies 3° from the normal to a and b.", "The conductivity would be 35% higher without four-phonon scattering, and 1% lower in the relaxation-time approximation.", "Our own correction for the longest sound waves, which phono3py's mesh samples poorly, gives 5% of the conductivity.", "The grains' walls are taken to scatter every phonon. The conductivity in grains includes 0.34 W/(m K) of tunnelling, which was calculated again with the walls' scattering added to the modes' widths. The values by axis within one grain include tunnelling.", "Tunnelling isn't calculated again for the mean values without four-phonon scattering and with one isotope of each element, but is held at 0.34 W/(m K).", "By the fitted force constants, the lowest optical mode at Γ is 31 cm⁻¹, with 75% of its kinetic energy on Rb (44% on Rb3 and 27% on Rb1) and 18% on Ce; and the lowest mode of the waves that double the cell, at q = (0, 0, 1/2), is 25 cm⁻¹, moving the atoms mostly along a, with 100% of its kinetic energy on Rb (63% on Rb3 and 37% on Rb1). Under 40 cm⁻¹ the fit can be off by tens of cm⁻¹, and can hide a weak instability. A mode can be low because its atoms are heavy, so these shares needn't show which atom is held most loosely.", "At 300 K its phonons are strongly damped. Heat then also shifts their frequencies, which is left out, and can change the value by a third or more.", "A separate calculation of its harmonic spectrum, by frozen waves, found no imaginary mode at its own wavevectors.", "The remaining notes are on the crystal's structure and ground state.", "Only estimates put some other structures of this formula higher, so one may still be lower. They rest partly on a stored DFT result in the DFT code's r²SCAN+rVV10, shifted by a fit to the scale of the DFT code's r²SCAN, and partly on structures that a learned potential relaxed, and DFT didn't."]}, "run_times": {"this_property": ["Drawing of randomly displaced supercells: 1 s on 4 vCPUs (Intel Xeon).", "r²SCAN single point, 62 runs: from 5 s (60 atoms, 4 k-points) to 35 s (60 atoms, 2×2×2 k-mesh) on 16 vCPUs, summing to 16 min.", "r²SCAN single point, 60 runs: from 17 s (36 atoms, 4 k-points) to 42 s (48 atoms, 4 k-points) on 4 vCPUs (Intel Xeon), summing to 28 min.", "r²SCAN DFPT permittivity and Born charges with their ground state (12 atoms, 84 k-points, 192-point k-mesh for the field's response in a reduced basis, 320-point k-mesh for the sum of the electric susceptibility): 4.1 min on 16 vCPUs (Intel Xeon).", "phono3py and FourPhonon, phonon Boltzmann transport with three-phonon scattering and randomly sampled four-phonon processes, after a fit of force constants to given forces (12 atoms, 810 three-phonon q-points): 6.8 min on 16 vCPUs (Intel Xeon).", "Together these used 9.0 vCPU-hours."]}}